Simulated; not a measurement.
{"formula": "K2ZrO3", "space_group": "Pnma", "property": "lattice thermal conductivity", "of": {"temperature_K": 600}, "method": {"name": "the phonons' Boltzmann equation with three-phonon, four-phonon and isotope scattering, and wave-like tunnelling between branches, on forces from r²SCAN", "program": "The DFT code, phono3py 4.13 and FourPhonon 1.3, with our own scripts for the force constants", "known_error": "In our tests near 300 K, some in PBEsol, crystals that were too anharmonic for this method or had imaginary modes came out at 0.3 to 4 times the measured value."}, "notes": ["An element's sites are numbered in the order in which the structure lists them.", "Wavevectors q are in the reciprocal axes of the conventional cell.", "The remaining notes are on the crystal's structure and ground state.", "The gap in r²SCAN is typically 20 to 30% too narrow, by our tests."], "caution": "Some of these results are doubtful; see the notes after them.", "values": {"conductivity_W_per_m_K": null}, "structure": {"cell": {"a": 5.882, "b": 10.449, "c": 6.955}, "sites": [["K", "8d", 0.2337, 0.0857, 0.1135], ["Zr", "4c", 0.2774, 0.25, 0.6585], ["O", "4c", 0.3419, 0.25, 0.3899], ["O", "8d", 0.0149, 0.1214, 0.7293]], "relaxed_in": "r²SCAN", "starting_structure": "a measured one from the Crystallography Open Database"}, "ground_state": {"method": "r²SCAN", "program": "dft", "energy_above_hull_meV_per_atom": 0, "magnetic_order": "none"}, "notes_on_the_results": {"notes": ["The conductivity isn't settled, since at 600 K the calculated widths of its phonons are on average 11.5% of their frequencies, and we trust this perturbation theory only up to 8%. Without four-phonon scattering, whose calculated rates are unsure once they are so high, the mean width would be 7.2%. The fitted force constants give no imaginary phonon.", "The solution itself came to 1.24 W/(m K), as a mean over directions. That and the figures below may be far off, and count as no values. In our tests, crystals that were too anharmonic mostly came out at 0.4 to 0.9 times their measured conductivities, but CuI at 4 times. The force constants were fitted to the forces in 58 randomly displaced supercells, with Born charges found by perturbation theory with r²SCAN.", "By direction, the solution came to 1.92 W/(m K) along a, 0.87 along b and 0.92 along c.", "The heat capacity is 2.21 MJ/(m³ K). In displacements as large as classical thermal motion's, the cubic forces are 23% of the harmonic ones. The strongest bonds set that figure, which says little of a loosely held atom. Over all the modes, most of which carry little heat, the phonons' widths are on average 11.5% of their frequencies, and would be 7.2% without four-phonon scattering. Four-phonon collisions make 24% of the scattering of those that carry the heat.", "Half of the heat is carried by phonons below 150 cm⁻¹, and nine tenths below 508, in a spectrum that reaches 758 and whose widest gap runs from 648 to 698. Half is carried by free paths of over 1.7 nm, in modes that hold 2.7% of the heat capacity. Half is carried by phonons that are faster than 3.0 km/s, and half by those that live longer than 0.36 ps. These medians follow whichever modes still carry the heat, so more scattering can raise them. Those figures are of the mean over directions. In the worst one, half of the heat is carried by modes that hold 0.28% of the heat capacity, and the carriers' velocities have a median component that way of 2.3 km/s, and their lifetimes a median of 2.1 ps. In the best, those are 2.2%, 3.5 km/s and 0.28 ps.", "By frequency, in steps of 100 cm⁻¹ from zero, the shares of the heat are 45, 9, 11, 7, 17 and 7%, with 4% above 600. By branch, counted from the lowest at each wavevector, the first 6 carry 11, 13, 12, 2, 2 and 1%, and the other 66 together 58%.", "These are the 8 modes with the largest shares of the heat on this mesh of 245 wavevectors, each with its number of equivalent wavevectors, its frequency, speed and lifetime, and their joint share: branch 3 at q = (0, 1/5, 0), ×2, 32 cm⁻¹, 4.8 km/s, 6.6 ps, 2.5%; branch 2 at q = (1/7, 1/5, 0), ×4, 35 cm⁻¹, 4.0 km/s, 3.8 ps, 2.2%; branch 61 at q = (1/7, 0, 1/7), ×4, 493 cm⁻¹, 18 km/s, 0.30 ps, 2.0%; branch 2 at q = (1/7, 1/5, 1/7), ×8, 40 cm⁻¹, 3.4 km/s, 2.8 ps, 2.0%; branch 3 at q = (0, 0, 1/7), ×2, 29 cm⁻¹, 4.2 km/s, 5.2 ps, 1.7%; branch 3 at q = (0, 1/5, 1/7), ×4, 43 cm⁻¹, 4.3 km/s, 2.7 ps, 1.5%; branch 3 at q = (1/7, 0, 1/7), ×4, 59 cm⁻¹, 5.1 km/s, 1.5 ps, 1.3%; branch 1 at q = (0, 1/5, 1/7), ×4, 22 cm⁻¹, 2.3 km/s, 7.8 ps, 1.3%. The modes nearest Γ also stand for the longer waves that the mesh misses, so their shares, and those of the lowest frequencies, depend on the mesh. The four-phonon rates are sampled at random, so the lifetime and share of a mode that is scattered mostly that way can be far off.", "It would be 24% higher without four-phonon scattering, 1% higher with one isotope of each element, and the same by relaxation times, which treat every collision as resisting the flow. Tunnelling between modes gives 38% of it, or 0.47 W/(m K), which is left out of the shares of the heat above. Our own correction for the longest sound waves, which phono3py's mesh samples poorly, gives 5% of the conductivity. In grains of 100 nm, whose walls scatter every phonon, it is 1.19 W/(m K), or 96% as much. That includes 0.47 W/(m K) of tunnelling, which was calculated again with the walls' scattering added to the modes' widths. Of the heat in those grains, tunnelling aside, half is carried below 179 cm⁻¹ and nine tenths below 511, and the lowest three branches carry 34%. With tunnelling, the conductivity within such a grain is 1.88 W/(m K) along a, 0.81 along b and 0.89 along c. Tunnelling isn't calculated again for the mean values without four-phonon scattering and with one isotope of each element, but is held at 0.47 W/(m K).", "By the fitted force constants, the lowest optical mode at Γ is 60 cm⁻¹, moving the atoms mostly along a, with 64% of its kinetic energy on Zr and 30% on O (19% on O2 and 10% on O1); and the lowest mode of the waves that double the cell, at q = (0, 1/2, 0), is 34 cm⁻¹, moving the atoms mostly along a, with 42% of its kinetic energy on Zr, 36% on K and 21% on O (15% on O2). Under 40 cm⁻¹ the fit can be off by tens of cm⁻¹, and can hide a weak instability. A mode can be low because its atoms are heavy, so these shares needn't show which atom is held most loosely.", "At 600 K its phonons are strongly damped. Heat then also shifts their frequencies, which is left out, and can change the value by a third or more.", "A separate calculation of its harmonic spectrum, by frozen waves, found no imaginary mode at its own wavevectors."]}, "run_times": {"this_property": ["Drawing of randomly displaced supercells: 3 s on 4 vCPUs (AMD EPYC).", "r²SCAN single point, 58 runs: from 7 s (72 atoms, 3 k-points) to 34 s (120 atoms, 6 k-points) on 16 vCPUs (AMD EPYC), summing to 15 min.", "r²SCAN single point, 4 runs (72 atoms, 2 k-points): 16 to 18 s each on 4 vCPUs (AMD EPYC), summing to 67 s.", "r²SCAN DFPT permittivity and Born charges with their ground state (24 atoms, 24 k-points, further k-points of its own for the field's response): 19 s on 16 vCPUs (AMD EPYC).", "phono3py and FourPhonon, phonon Boltzmann transport with three-phonon scattering and randomly sampled four-phonon processes, after a fit of force constants to given forces (24 atoms, 245 three-phonon q-points): 5.9 min on 16 vCPUs (Intel Xeon).", "Together these used 5.6 vCPU-hours."]}}